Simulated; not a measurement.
{"formula": "CaTiPt2Ga2", "space_group": "P-3m1", "property": "Bader charges", "method": {"name": "r²SCAN, with Bader's analysis of the density", "program": "our DFT code", "known_error": "In our tests on over 100 crystals, our DFT code's and VASP's mean charges of an element differed by 0.01 e in the median, and by about 0.3 e at most, in perchlorates, where our DFT code's match a calculation with all the electrons."}, "notes": ["A Bader charge is not an oxidation state: in a salt it's usually smaller, and in an alloy it also counts how the atoms share the space.", "Our own script averages the atoms' charges, and gives any maximum of the density on a bond between two like atoms of a non-metal or metalloid to those atoms.", "Electrons between the atoms, as in an electride, count as an atom's unless the density has a maximum there.", "The values leave out spin–orbit coupling."], "values": {"mean_charges_e": {"Ca": 1.45, "Ti": 1.52, "Pt": -1.65, "Ga": 0.17}, "mean_basin_volumes_Å3": {"Ca": 13.9, "Ti": 10.3, "Pt": 27.0, "Ga": 16.4}}, "structure": {"cell": {"a": 4.335, "c": 6.819}, "sites": [["Ca", "1a", 0, 0, 0], ["Ti", "1b", 0, 0, 0.5], ["Pt", "2d", "1/3", "2/3", 0.3095], ["Ga", "2d", "1/3", "2/3", 0.7027]], "relaxed_in": "r²SCAN", "starting_structure": "a calculated one from the Alexandria database"}, "ground_state": {"method": "r²SCAN", "program": "our DFT code", "energy_above_hull_meV_per_atom": 17, "magnetic_order": "none"}, "run_times": {"this_property": ["Our DFT code, r²SCAN single point with Bader charges (6 atoms, 972 k-points): 20 s on 4 vCPUs (AMD EPYC)."]}}